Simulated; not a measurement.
{"layers_of": "(CH3)3CN", "formula": "C4H9N", "series": "Only the coverage changes.", "face": "tetragonal WSi₂(112)", "about": "Part of a network of reactions for the thermal atomic layer deposition of WSi2 on itself. The slab was cut from the crystal at rev-vdW-DF2's lattice (a = 3.226, c = 7.858 Å), and is 8.4 Å thick, with its lowest 57% of atoms held and Si outermost. In rev-vdW-DF2 it had the lowest surface energy of 19 endings of 9 low-index faces that aren't polar, each in its smallest cell, at chemical potentials midway between those of the film's equilibria with its two neighbouring solids. In rev-vdW-DF2's tests of this slab with Cl, CO and an adatom, a finer k-mesh than the energies' moved an energy of adsorption by up to 0.005 eV (0.3%), a wider cell (where the site was the same) by 0.04 eV (2.4%), and more held layers by 0.09 eV (5.5%), where the percentages are of those energies' mean size. Its outer atoms shift off their symmetric places, in patterns that lie within 0.02 eV a cell of one another. The film is taken to be this form of the crystal, though it may grow in another, or be amorphous.", "method": "Plane-wave PAW DFT in our DFT code. rev-vdW-DF2 made the structures and vibrations, from starts that learned potentials proposed, and r²SCAN+rVV10, optB88-vdW and RPBE are single points on those structures. optB88-vdW is close kin to rev-vdW-DF2, so their agreement shows little. RPBE has no dispersion, so it binds large fragments too weakly, to the slab and to each other. A star marks what is adsorbed. Energies are electronic, with no zero-point energy unless they say so. PET-MAD ran with D3 dispersion. The slab is W32Si80, with its lowest 64 atoms held, in a cell of 1.66 nm² by 27.5 Å, with a dipole correction. Its k-mesh is 2×2 shifted for structures and 3×3 shifted for energies, which are extrapolated from a Gaussian smearing of 0.2 eV. Each energy had a search for lower electronic states. rev-vdW-DF2's also tested for a magnet, and the other methods have spin only where it found one. Each layer is the lowest that was found with every copy whole and touching the slab, and with no atom of the slab over about 1.8 Å from its site. It has to repeat with the cell, so an order that doesn't fit is missed. Copies may not come within bonding distance, of about 1.25 single bonds, except by metal, Si or B atoms, or as bare P. Nothing here tests a layer against breaking up, or against a compound of the film. The cell holds only a few copies, and some counts can't pack evenly in it. So where the binding jumps, and by how much, depends on the cell as well as on the ligand. ", "known_errors": ["Against 9 binding energies of H, O and small molecules on Ru, Rh and Ir, derived from measurements, the mean absolute error was 0.33 eV (29% of the mean size) in rev-vdW-DF2, 0.49 (43%) in r²SCAN+rVV10, 0.33 (29%) in optB88-vdW and 0.29 (25%) in RPBE. In rev-vdW-DF2, all of them were too strong. RPBE's error is mostly that of NH₃ and two alkanes, which it binds too weakly or not at all. In rev-vdW-DF2, 7 differences between them of over 0.2 eV (0.61 on average) were 25% off, and 100% had the right sign. So rev-vdW-DF2 missed our pass mark (0.2 eV and 25%, with differences under 50% off and 85% right in sign). Trends between faces are barely tested. No measured case had a halogen, a precursor or a large ligand, or was on Mo or a compound.", "Against the 7 densest layers seen in vacuum on Ru and Rh, the mean absolute error was 0.10 of a layer (17% of the mean size) in rev-vdW-DF2, 0.14 (23%) in r²SCAN+rVV10, 0.10 (17%) in optB88-vdW and 0.08 (14%) in RPBE. Ours end where one more molecule binds by under 30 kT, partly at assumed temperatures, and Cl's and Br's were 56% and 31% too dense in rev-vdW-DF2, though slow sticking may limit the measured ones. Against 2 measured falls of binding with coverage on Ru, the mean absolute error was 0.18 eV (41% of the mean size) in rev-vdW-DF2, 0.15 (34%) in r²SCAN+rVV10, 0.18 (40%) in optB88-vdW and 0.07 (16%) in RPBE. So rev-vdW-DF2 met our pass mark (20% in the layers, and 0.2 eV and 50% in the falls). No measured case was of a large ligand, or on Mo or a compound.", "For 42 random fragments and faces, a search twice as long from another seed differed by 0.010 eV a copy on average over 216 counts (4% of their mean change with coverage), and 0.24 at worst, where no atom of the slab had moved by over 0.8 Å. Where one had, it was 0.037 eV a copy on average over 69 counts (11% of their mean change with coverage), and 0.23 at worst.", "In 54 random cases with no spin in the narrower cells, VASP's r²SCAN+rVV10 gave the changes in a copy's mean energy with coverage within 0.011 eV of this program's on average (2.4% of their mean size), and 0.05 eV at worst."], "search": "At each count the learned potential PET-MAD began 48 to 96 relaxations, of ordered and random arrangements and of changes to the lowest. Another learned potential also ranked the lowest, with short anneals. DFT relaxed up to 4 of each count, and a lower one may exist.", "reaction": "4 CH4(g) + NH3(g) → (CH3)3CN* + 5 H2(g)", "how_to_read": "A further copy's energy is the mean for those added since the row before. Structures have z from the clean slab's highest atom, and leave out H. Distances between copies leave out H.", "clean_face_in_rev-vdW-DF2": {"sides_Å": [[12.88, 0.0], [-0.06, 12.88]], "repeats_of_its_smallest_cell": 8, "work_function_eV": 4.64, "highest_atoms_Å": "Si 7.87 7.90 -1.62; Si 1.43 7.90 -1.62; Si 4.66 4.68 -1.62; Si 7.89 1.46 -1.62; Si 11.10 4.68 -1.62; Si 1.46 1.46 -1.62; Si 4.63 11.12 -1.62; Si 11.07 11.12 -1.62; W 10.33 7.14 -1.21; W 3.89 7.14 -1.21; W 7.12 3.92 -1.21; W 10.36 0.70 -1.21; W 0.68 3.92 -1.21; W 3.92 0.70 -1.21; W 7.10 10.36 -1.21; W 0.66 10.36 -1.21; Si 9.48 9.53 -0.52; Si 3.04 9.53 -0.51; Si 6.28 6.31 -0.52; Si 9.51 3.09 -0.51; Si 12.71 6.31 -0.51; Si 3.07 3.09 -0.52; Si 6.25 12.75 -0.52; Si 12.69 12.75 -0.52; Si 8.75 5.58 0.00; Si 2.30 5.59 0.00; Si 5.53 2.38 0.00; Si 8.71 12.03 0.00; Si 11.98 2.37 0.00; Si 2.28 12.03 0.00; Si 5.52 8.80 0.00; Si 11.95 8.81 0.00"}, "layers": [{"copies": 1, "per_nm²": 0.6, "each_further_copy_eV": {"rev-vdW-DF2": 1.7, "r²SCAN+rVV10": 1.99, "optB88-vdW": 1.6, "RPBE": 3.63, "range": "2.03 eV, 91% of their mean size (0.39 eV without RPBE)", "signs": "agree"}, "in_rev-vdW-DF2": {"copies_by_their_bonds": {"N to 2 Si and 1 W": 1}, "bonds_to_the_slab_Å": {"N–Si": "1.81 to 1.85", "N–W": "2.28"}, "mean_bader_charge_e": -1.42, "work_function_eV": 4.21, "largest_move_of_a_slab_atom_Å": 0.29, "structure_Å": "C 3.38 4.16 2.67; C 2.06 3.73 2.03; C 0.91 4.55 2.62; C 1.81 2.24 2.28; N 2.17 4.02 0.53"}}, {"copies": 2, "per_nm²": 1.2, "each_further_copy_eV": {"rev-vdW-DF2": 1.72, "r²SCAN+rVV10": 2.08, "optB88-vdW": 1.6, "RPBE": 3.7, "range": "2.10 eV, 92% of their mean size (0.48 eV without RPBE)", "signs": "agree"}, "mean_of_all_copies_eV": {"rev-vdW-DF2": 1.71, "r²SCAN+rVV10": 2.04, "optB88-vdW": 1.6, "RPBE": 3.67}, "in_rev-vdW-DF2": {"copies_by_their_bonds": {"N to 2 Si and 1 W": 2}, "bonds_to_the_slab_Å": {"N–Si": "1.81 to 1.85", "N–W": "2.29"}, "to_the_nearest_other_copy_Å": "4.02", "mean_bader_charge_e": -1.44, "work_function_eV": 3.9, "largest_move_of_a_slab_atom_Å": 0.26, "structure_Å": "C 10.63 3.40 2.68; C 10.16 2.09 2.04; C 10.96 0.92 2.62; C 8.67 1.88 2.31; N 10.43 2.19 0.54; C 3.35 10.65 2.68; C 2.04 10.17 2.04; C 0.87 10.95 2.62; C 1.85 8.67 2.30; N 2.15 10.44 0.54"}}, {"copies": 3, "per_nm²": 1.8, "each_further_copy_eV": {"rev-vdW-DF2": 1.9, "r²SCAN+rVV10": 2.2, "optB88-vdW": 1.78, "RPBE": 3.98, "range": "2.20 eV, 89% of their mean size (0.42 eV without RPBE)", "signs": "agree"}, "mean_of_all_copies_eV": {"rev-vdW-DF2": 1.77, "r²SCAN+rVV10": 2.09, "optB88-vdW": 1.66, "RPBE": 3.77}, "in_rev-vdW-DF2": {"copies_by_their_bonds": {"N to 2 Si and 1 W": 3}, "bonds_to_the_slab_Å": {"N–Si": "1.81 to 1.85", "N–W": "2.29 to 2.30"}, "to_the_nearest_other_copy_Å": "3.96 to 4.26", "mean_bader_charge_e": -1.45, "work_function_eV": 3.61, "largest_move_of_a_slab_atom_Å": 0.23, "structure_Å": "C 6.56 7.43 2.70; C 5.25 6.96 2.05; C 4.08 7.75 2.63; C 5.04 5.47 2.32; N 5.36 7.22 0.55; C 6.64 1.03 2.67; C 5.33 0.54 2.05; C 4.15 1.31 2.64; C 5.17 -0.95 2.34; N 5.41 0.79 0.55; C 13.08 1.01 2.67; C 11.77 0.52 2.04; C 10.59 1.30 2.63; C 11.61 -0.97 2.32; N 11.86 0.79 0.54"}}, {"copies": 4, "per_nm²": 2.4, "each_further_copy_eV": {"rev-vdW-DF2": 1.88, "r²SCAN+rVV10": 2.21, "optB88-vdW": 1.73, "RPBE": 4.01, "range": "2.28 eV, 93% of their mean size (0.48 eV without RPBE)", "signs": "agree"}, "mean_of_all_copies_eV": {"rev-vdW-DF2": 1.8, "r²SCAN+rVV10": 2.12, "optB88-vdW": 1.68, "RPBE": 3.83}, "in_rev-vdW-DF2": {"copies_by_their_bonds": {"N to 2 Si and 1 W": 4}, "bonds_to_the_slab_Å": {"N–Si": "1.81 to 1.85", "N–W": "2.30"}, "to_the_nearest_other_copy_Å": "3.96", "mean_bader_charge_e": -1.46, "work_function_eV": 3.38, "largest_move_of_a_slab_atom_Å": 0.24, "structure_Å": "C 6.59 7.46 2.69; C 5.29 6.97 2.06; C 4.11 7.75 2.64; C 5.12 5.48 2.34; N 5.38 7.23 0.55; C 13.06 1.03 2.69; C 11.75 0.53 2.06; C 10.57 1.31 2.64; C 11.59 -0.96 2.34; N 11.85 0.79 0.55; C 6.62 1.03 2.69; C 5.32 0.53 2.06; C 4.13 1.31 2.64; C 5.15 -0.96 2.34; N 5.41 0.79 0.55; C 11.56 5.48 2.34; C 11.72 6.97 2.06; C 13.03 7.47 2.69; C 10.54 7.75 2.64; N 11.82 7.23 0.55"}}, {"copies": 5, "per_nm²": 3.0, "each_further_copy_eV": {"rev-vdW-DF2": 3.32, "r²SCAN+rVV10": 3.61, "optB88-vdW": 3.07, "RPBE": 5.43, "range": "2.36 eV, 61% of their mean size (0.54 eV without RPBE)", "signs": "agree"}, "mean_of_all_copies_eV": {"rev-vdW-DF2": 2.1, "r²SCAN+rVV10": 2.42, "optB88-vdW": 1.96, "RPBE": 4.15}, "in_rev-vdW-DF2": {"copies_by_their_bonds": {"N to 2 Si and 1 W": 3, "N to 2 Si": 1, "N to 1 Si and 1 W": 1}, "bonds_to_the_slab_Å": {"N–Si": "1.66 to 1.86", "N–W": "2.22 to 2.34"}, "to_the_nearest_other_copy_Å": "3.10 to 3.66", "mean_bader_charge_e": -1.42, "work_function_eV": 3.27, "largest_move_of_a_slab_atom_Å": 0.5, "structure_Å": "C 10.33 8.53 3.50; C 10.44 9.77 2.60; C 9.22 10.65 2.90; C 11.78 10.46 2.92; N 10.43 9.32 1.18; C 4.38 8.02 2.66; C 5.39 7.04 2.05; C 5.04 5.59 2.40; C 6.78 7.37 2.63; N 5.43 7.24 0.54; C 3.29 14.28 2.91; C 3.51 12.87 2.35; C 2.58 11.89 3.09; C 4.97 12.43 2.58; N 3.17 12.84 0.92; C 10.24 3.05 2.97; C 9.98 1.85 2.06; C 10.87 0.71 2.55; C 8.50 1.52 2.21; N 10.35 2.15 0.60; C 1.13 6.67 2.65; C 0.45 5.46 2.01; C 0.99 4.19 2.66; C -1.05 5.59 2.17; N 0.77 5.46 0.52"}}, {"copies": 6, "per_nm²": 3.6, "mean_of_all_copies_eV": {"rev-vdW-DF2": 2.22, "r²SCAN+rVV10": 2.55, "optB88-vdW": 2.05, "RPBE": 4.39}, "in_rev-vdW-DF2": {"copies_by_their_bonds": {"N to 2 Si and 1 W": 4, "N to 2 Si": 2}, "bonds_to_the_slab_Å": {"N–Si": "1.79 to 1.85", "N–W": "2.30 to 2.36"}, "to_the_nearest_other_copy_Å": "3.17 to 3.28", "mean_bader_charge_e": -1.46, "work_function_eV": 3.15, "largest_move_of_a_slab_atom_Å": 0.9, "structure_Å": "C 9.11 10.41 3.00; C 7.96 10.15 2.04; C 6.83 11.08 2.44; C 7.48 8.70 2.14; N 8.40 10.45 0.61; C 9.30 4.15 2.98; C 8.13 3.78 2.06; C 6.97 4.67 2.48; C 7.74 2.31 2.25; N 8.50 4.06 0.61; C 1.90 10.92 3.95; C 3.03 10.92 2.90; C 3.87 9.66 3.16; C 3.82 12.22 3.09; N 2.47 10.85 1.53; C 2.12 4.23 3.68; C 3.29 4.27 2.67; C 3.98 5.63 2.86; C 4.17 3.07 2.99; N 2.77 4.14 1.28; C 13.39 7.53 2.51; C 12.09 6.90 2.00; C 10.93 7.48 2.78; C 12.12 5.38 2.16; N 11.96 7.25 0.52; C 13.12 1.17 2.63; C 11.93 0.43 2.01; C 10.66 0.89 2.70; C 12.05 -1.08 2.19; N 11.89 0.79 0.54"}}, {"copies": 7, "per_nm²": 4.2, "mean_of_all_copies_eV": {"rev-vdW-DF2": 2.6, "r²SCAN+rVV10": 2.9, "optB88-vdW": 2.44, "RPBE": 4.84}, "in_rev-vdW-DF2": {"copies_by_their_bonds": {"N to 2 Si and 1 W": 5, "N to 1 Si": 2}, "bonds_to_the_slab_Å": {"N–Si": "1.63 to 1.85", "N–W": "2.29 to 2.45"}, "to_the_nearest_other_copy_Å": "2.81 to 3.16", "mean_bader_charge_e": -1.4, "work_function_eV": 3.53, "largest_move_of_a_slab_atom_Å": 0.56, "structure_Å": "C 10.56 2.46 3.12; C 9.99 1.61 2.00; C 10.55 0.23 2.27; C 8.47 1.71 2.11; N 10.42 2.07 0.60; C 4.39 9.93 2.55; C 3.75 8.68 1.94; C 4.38 7.44 2.56; C 2.25 8.67 2.13; N 4.01 8.70 0.45; C 7.70 11.22 2.74; C 8.47 10.10 2.03; C 9.87 9.93 2.63; C 7.77 8.79 2.24; N 8.59 10.41 0.54; C 2.57 2.36 2.45; C 4.03 2.25 2.07; C 4.80 3.49 2.53; C 4.69 1.02 2.70; N 4.11 2.20 0.56; C 1.68 5.56 3.02; C 0.43 5.58 2.12; C -0.39 4.37 2.41; C -0.44 6.79 2.51; N 0.78 5.57 0.62; C 0.03 10.95 3.11; C 1.24 11.87 3.32; C 2.13 11.27 4.44; C 0.72 13.20 3.93; N 1.99 12.09 2.09; C 9.44 6.56 4.15; C 8.53 5.53 3.46; C 8.46 4.34 4.46; C 7.08 6.01 3.36; N 9.00 5.22 2.12"}}, {"copies": 8, "per_nm²": 4.8, "mean_of_all_copies_eV": {"rev-vdW-DF2": 3.12, "r²SCAN+rVV10": 3.48, "optB88-vdW": 2.92, "RPBE": 5.37}, "in_rev-vdW-DF2": {"copies_by_their_bonds": {"N to 2 Si and 1 W": 4, "N to 2 Si": 2, "N to 1 Si": 2}, "bonds_to_the_slab_Å": {"N–Si": "1.62 to 1.89", "N–W": "2.20 to 2.28"}, "to_the_nearest_other_copy_Å": "2.89 to 3.05", "mean_bader_charge_e": -1.37, "work_function_eV": 3.62, "largest_move_of_a_slab_atom_Å": 0.83, "structure_Å": "C 3.38 3.59 3.99; C 2.25 4.26 3.21; C 2.24 5.77 3.52; C 0.98 3.68 3.92; N 2.29 4.10 1.68; C 8.92 5.84 4.57; C 8.46 4.69 3.64; C 7.07 4.28 4.19; C 9.41 3.52 3.96; N 8.46 4.96 2.21; C 8.19 9.86 3.90; C 9.25 10.68 3.16; C 10.61 10.21 3.79; C 9.03 12.13 3.58; N 9.06 10.57 1.64; C 1.70 10.03 3.80; C 2.59 11.27 3.65; C 3.93 10.98 4.37; C 1.95 12.38 4.53; N 2.74 11.64 2.25; C 7.17 1.43 2.19; C 5.87 0.66 1.92; C 4.77 1.30 2.72; C 6.01 -0.81 2.26; N 5.56 0.86 0.46; C 11.92 5.55 2.24; C 11.77 7.02 1.91; C 12.92 7.85 2.47; C 10.47 7.53 2.48; N 11.81 7.25 0.43; C 11.20 1.64 2.51; C 12.22 0.75 1.84; C 12.11 -0.69 2.27; C 13.60 1.29 2.12; N 12.01 0.86 0.36; C 5.13 5.73 2.26; C 5.32 7.18 1.90; C 6.60 7.71 2.51; C 4.19 8.09 2.40; N 5.43 7.32 0.42"}}], "denser_layers": "The search stopped once further copies bound over 3.5 eV more weakly than a lone one on PET-MAD. Beyond 7 in the cell further copies bind over 3.5 eV more weakly than a lone one in rev-vdW-DF2, so those rows are forced packings. A real layer may saturate well before that, or take up more by rebuilding the face further.", "unevenness": "In rev-vdW-DF2 these counts lie above patches of a thinner and a denser layer: 5 (0.25 eV a cell). Either the copies gather into islands, or the denser layer rebuilds the face, or the cell or the search missed a lower arrangement.", "whether_the_methods_agree_on_further_copies": {"margin_eV": 0.05, "on_each_member's_sign": {"agree": 5, "disagree": 0}, "on_each_pair's_order": {"agree": 8, "disagree": 0, "too_close_to_tell": 2}}, "doubts": ["Some of these results are doubtful; see the notes after them."], "notes_on_the_results": {"doubts": ["With 6, 8 in the cell, atoms of the slab move by up to 0.9 Å, which the listed structures don't show. So those energies include a lifting of atoms or a rebuilding of the face, which wasn't searched for itself. They can lie several eV a cell above the lowest, so no further copy's energy is listed between such a row and the next."]}, "run_times": ["a search for a fragment's layers with the learned potential PET-MAD (224 atoms): 5,086 s on 16 vCPUs (AMD EPYC).", "anneals by molecular dynamics, and relaxations with a learned potential, and not DFT, 8 runs (126 to 224 atoms): 32 to 98 s each on one shared H100.", "relaxations with a learned potential, and not DFT, 8 runs (126 to 224 atoms): 1 to 3 s each on one shared H100.", "rev-vdW-DF2 relaxation of a slab in our DFT code, 28 runs (112 to 224 atoms): 51 to 770 s each on 16 vCPUs (AMD EPYC, Intel Xeon).", "rev-vdW-DF2 single point on a slab in our DFT code, with a search for lower electronic states, 8 runs (112 to 196 atoms): 35 to 548 s each on 16 vCPUs (AMD EPYC).", "r²SCAN+rVV10 single point on a slab in our DFT code, with a search for lower electronic states, 7 runs (112 to 196 atoms): 165 to 479 s each on 16 vCPUs (AMD EPYC).", "optB88-vdW single point on a slab in our DFT code, with a search for lower electronic states, 7 runs (112 to 196 atoms): 110 to 170 s each on 16 vCPUs (AMD EPYC).", "RPBE single point on a slab in our DFT code, with a search for lower electronic states, 7 runs (112 to 196 atoms): 62 to 130 s each on 16 vCPUs (AMD EPYC, Intel Xeon).", "rev-vdW-DF2 single point on a slab in our DFT code, with a search for lower electronic states, 2 runs (210 to 224 atoms): 198 to 202 s each on 32 vCPUs (AMD EPYC).", "r²SCAN+rVV10 single point on a slab in our DFT code, with a search for lower electronic states, 2 runs (210 to 224 atoms): 125 to 163 s each on 32 vCPUs (AMD EPYC).", "optB88-vdW single point on a slab in our DFT code, with a search for lower electronic states, 2 runs (210 to 224 atoms): 53 to 66 s each on 32 vCPUs (AMD EPYC).", "RPBE single point on a slab in our DFT code, with a search for lower electronic states, 2 runs (210 to 224 atoms): 39 to 54 s each on 32 vCPUs (AMD EPYC)."]}